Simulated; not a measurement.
{"formula": "SrLaRu2Si2", "space_group": "P4mm", "property": "magnetic ground state among collinear orders", "method": {"name": "r²SCAN", "program": "dft", "known_error": "On metals with no moment on V to Ni or in an f shell in our tests, it told rightly whether a magnet has a net moment or is an antiferromagnet in 4 of 7, gave moments to 7 of 18 that have no magnetic order, and made weak magnets' moments several times too large. Its competing phases and elements may have used any of our builds. Put on one zero, their energies agreed within 0.13 meV per atom in nine of ten, but about one magnetic run in fifty ended in another state."}, "values": {"magnetic_order": "none", "kind_of_order_is_decided_in_this_method": true, "net_moment_μB_per_formula_unit": 0.0}, "structure": {"cell": {"a": 4.264, "c": 7.435}, "sites": [["Sr", "1a", 0, 0, 0], ["La", "1b", 0.5, 0.5, 0.3805], ["Ru", "2c", 0.5, 0, 0.6746], ["Si", "1a", 0, 0, 0.5237], ["Si", "1b", 0.5, 0.5, 0.8266]], "relaxed_in": "r²SCAN", "starting_structure": "a calculated one from the Open Quantum Materials Database"}, "ground_state": {"method": "r²SCAN", "program": "dft", "energy_above_hull_meV_per_atom": 54}, "notes_on_the_results": {"notes": ["No lower state came from starting with parallel spins. The first, coarse run had moments, which died in the relaxation."]}}